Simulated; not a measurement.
{"formula": "NaTl2PaTe4", "space_group": "P2/m", "property": "orbital make-up of the electronic states", "method": {"name": "r²SCAN+rVV10, with Löwdin's projections of the states", "program": "our DFT code", "known_error": "In our tests on 61 crystals, our DFT code and VASP agreed within 0.05 eV on a centre and 1 point on a share nine times in ten, but another choice of orbitals often changes a share by 10 to 60% of itself, and typically moves a centre by 0.1 eV, or by 0.3 for an early metal's d and 0.7 for a metal's p."}, "notes": ["Our DFT code projects the states on free atoms' orbitals, made orthogonal by Löwdin's method, and our own script averages over energy, so counts and shares are approximate.", "A shell's centre is the mean energy of the middle 80% of its filled states, over all its element's atoms, and its marks are the means around their 10% and 90% points. Its count includes its share of the bonds, so a formally empty shell has one too.", "In reality the 5f states of Pa are much changed by spin–orbit coupling and by correlation, which are left out, so their figures are only a rough guide.", "The shares of the highest filled and the lowest empty state are means over any states that are degenerate with them. Those within 0.3 eV can differ, since a flatter band nearby can outweigh that state.", "The rest of the states lies in shells that aren't named, such as most elements' outer s, or in no orbital, as between the atoms. Most metals' empty p shells aren't projected on, so their neighbours' counts and shares take in part of that weight.", "The d shell of Pa is wide enough to take in part of the neighbours' states, so its weight in the filled states can be too high.", "These states are calculated without spin–orbit coupling, which would split Te 5p and Tl 6p, and could mix or swap the make-up of the band edges.", "The remaining notes are on the crystal's structure and ground state.", "Few compounds of Pa have been made, so a missing competing phase is likelier than usual.", "The ground state's two gaps alone don't show whether spin–orbit coupling has inverted the bands.", "With spin–orbit coupling a gap in r²SCAN+rVV10 is usually too narrow, unless the bands are inverted, so it needn't be nearer the real one than the gap without."], "caution": "The crystal's structure or ground state is in some doubt; see the notes after the results.", "structure": {"cell": {"a": 7.651, "b": 4.493, "c": 8.37, "beta": 107.26}, "sites": [["Na", "1a", 0, 0, 0], ["Tl", "1f", 0, 0.5, 0.5], ["Tl", "1g", 0.5, 0, 0.5], ["Pa", "1e", 0.5, 0.5, 0], ["Te", "2m", 0.2753, 0, 0.7855], ["Te", "2n", 0.2631, 0.5, 0.2181]], "relaxed_in": "r²SCAN+rVV10", "starting_structure": "a calculated one from the Alexandria database"}, "values": {"filled_shells": {"Tl 6s": {"electrons_per_atom": 1.9, "centre_eV": -4.88, "lower_mark_eV": -6.1, "upper_mark_eV": -1.1}, "Tl 6p": {"electrons_per_atom": 1.1, "centre_eV": null, "lower_mark_eV": null, "upper_mark_eV": -1.3}, "Pa 6d": {"electrons_per_atom": 2.9, "centre_eV": null, "lower_mark_eV": null, "upper_mark_eV": -1.2}, "Pa 5f": {"electrons_per_atom": 1.7, "centre_eV": -1.23, "lower_mark_eV": -2.6, "upper_mark_eV": -0.5}, "Te 5s": {"electrons_per_atom": 1.7, "centre_eV": -10.54, "lower_mark_eV": -11.3, "upper_mark_eV": -8.8}, "Te 5p": {"electrons_per_atom": 4.4, "centre_eV": -2.01, "lower_mark_eV": -3.9, "upper_mark_eV": -0.8}}, "shares_within_0.3_eV_of_the_valence_band_top_percent": {"Te 5p": 51, "Pa 5f": 23, "Tl 6s": 17, "Pa 6d": 6, "Tl 6p": 1, "Te 5s": 1, "the rest": 1}, "shares_within_0.3_eV_of_the_conduction_band_bottom_percent": {"Pa 5f": 92, "Pa 6d": 4, "Tl 6p": 2, "Te 5p": 2, "the rest": 1}, "shares_of_the_highest_filled_state_percent": {"Pa 5f": 44, "Te 5p": 37, "Tl 6s": 17, "Te 5s": 1, "the rest": 1}, "shares_of_the_lowest_empty_state_percent": {"Pa 5f": 90, "Tl 6p": 5, "Pa 6d": 3, "the rest": 1}}, "ground_state": {"method": "r²SCAN+rVV10", "program": "our DFT code", "energy_above_hull_meV_per_atom": 8, "magnetic_order": "none"}, "notes_on_the_results": {"notes": ["Part of Tl 6p lies far down, among the s bands, which pull its lower mark down to −10.6 eV, and can pull its centre too, which comes out at −3.83 eV, so neither is given as a value.", "Part of Pa 6d lies far down, among the s bands, which pull its lower mark down to −10.5 eV, and can pull its centre too, which comes out at −3.40 eV, so neither is given as a value.", "Energies are from the valence-band top, and states are counted down to −12 eV, or −17 for Tl 6s, Tl 6p, Pa 6d, Te 5s and Te 5p. A shell may have gaps between its marks, so its centre is a mean and needn't be a level. Weight in a distant band can pull a mark far out, and the centre too.", "The remaining notes are on the crystal's structure and ground state.", "In r²SCAN+rVV10, a gap as narrow as this crystal's is often half the real one, or less."]}, "run_times": {"this_property": ["Our DFT code, r²SCAN+rVV10 single point with density of states (8 atoms, 112 k-points, 728-point k-mesh for the density of states): 45 s on 16 vCPUs (Intel Xeon)."]}}